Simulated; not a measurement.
{"formula": "Nb6FeRu5", "space_group": "C2/m", "property": "relaxed structure and formation energy", "method": {"name": "r²SCAN", "program": "dft", "known_error": "On magnetic metals in our tests, it missed measured formation enthalpies by 0.08 eV per atom and volumes by 2% on average. Its competing phases and elements may have used any of our builds. Put on one zero, their energies agreed within 0.13 meV per atom in nine of ten, but about one magnetic run in fifty ended in another state."}, "notes": ["A learned potential took the relaxation's first steps, and DFT finished it. No distortion of lower symmetry was looked for, except any that an order of spins or orbitals brings, so the crystal may be unstable against one.", "The hull is built from a list of measured and predicted phases of these elements, in the same method. Most of those were relaxed by a learned potential and then loosely by DFT, which in a few left the potential's cell as it was.", "In our tests the cohesive energies of 22 transition metals missed by 0.4 eV per atom on average, and a compound carries its elements' errors in proportion.", "The states at the Fermi level are averaged over about 0.1 eV.", "A label such as Nb1 counts that element's sites, in the structure's order.", "The crystal's structure is within 0.1 Å of space group Immm.", "The formation energy is relative to bcc Nb, ferromagnetic bcc Fe and hcp Ru.", "Our list of phases has no other structure of this formula, so none was compared.", "r²SCAN puts the magnetic metals Cr, Fe and Co too low in energy beside many of their compounds, so one that has been made can seem unstable, most of all where that element is among its competing phases. In our tests, the formation energies of CoSb, Co₂P, Zr₂Co, HfCo₂, FeGe, FeSi and Cr₃Si lay about 0.1 to 0.2 eV per atom above measured ones, but those of Pt's alloys with Cr or Fe (CrPt₃, FePt, FePt₃ and Fe₃Pt) lay about as far below.", "r²SCAN can give a metal moments that are too large, or that the real one lacks, and can choose the wrong order."], "caution": "Some of these results are doubtful; see the notes after them.", "structure": {"cell": {"a": 14.159, "b": 6.275, "c": 4.429, "beta": 107.91}, "sites": [["Nb", "4g", 0, 0.2377, 0], ["Nb", "8j", 0.1611, 0.2439, 0.6627], ["Fe", "2c", 0, 0, 0.5], ["Ru", "2d", 0, 0.5, 0.5], ["Ru", "4i", 0.1773, 0, 0.1809], ["Ru", "4i", 0.3337, 0, 0.8332]], "relaxed_in": "r²SCAN", "before_relaxation": {"source": "a calculated one from the Alexandria database", "space_group": "C2/m", "cell": {"a": 14.061, "b": 6.159, "c": 4.55, "beta": 104.13}, "sites": [["Nb", "4g", 0, 0.2466, 0], ["Nb", "8j", 0.1604, 0.249, 0.681], ["Fe", "2c", 0, 0, 0.5], ["Ru", "2d", 0, 0.5, 0.5], ["Ru", "4i", 0.1718, 0, 0.1946], ["Ru", "4i", 0.3257, 0, 0.8015]]}}, "values": {"formation_energy_eV_per_atom": -0.21, "energy_above_hull_meV_per_atom": 65, "cohesive_energy_eV_per_atom": 6.44, "band_gap_eV": 0.0, "states_at_fermi_level_per_eV_per_atom": 0.92, "unenhanced_sommerfeld_coefficient_mJ_per_K2_per_mol_of_atoms": 2.17, "density_g_per_cm3": 9.92, "volume_Å3_per_atom": 15.6, "magnetic_order": "antiferromagnetic", "kind_of_order_is_decided_in_this_method": false, "net_moment_μB_per_formula_unit": 0.0, "dimensions_of_bonding": 3, "is_polar": false, "nearest_neighbours_Å": {"Nb–Fe": 2.66, "Nb–Ru": 2.69}, "neighbours": {"Nb1": "2 Fe at 2.67 Å, 6 Ru (2 at 2.76, 2 at 2.78 and 2 at 2.82 Å) and 6 Nb at 2.98 to 3.29 Å", "Nb2": "1 Fe at 2.66 Å, 7 Ru at 2.69 to 2.78 Å and 6 Nb at 3.06 to 3.26 Å", "Fe": "8 Nb (4 at 2.66 and 4 at 2.67 Å) and 2 Ru at 3.14 Å", "Ru1": "8 Nb (4 at 2.70 and 4 at 2.76 Å), 2 Fe at 3.14 Å and 4 Ru (2 at 3.14 and 2 at 3.16 Å)", "Ru2": "8 Nb (2 at 2.69, 4 at 2.71 and 2 at 2.82 Å) and 4 Ru (1 at 3.05, 1 at 3.06 and 2 at 3.14 Å)", "Ru3": "8 Nb (2 at 2.73, 2 at 2.74 and 4 at 2.78 Å) and 6 Ru at 3.05 to 3.16 Å"}, "lowest_mixture_of_other_formulas": [{"formula": "NbRu", "space_group": "Immm", "share_of_atoms": 0.667, "formation_energy_eV_per_atom": -0.309, "structure_is_by_analogy": true}, {"formula": "Nb2Ru", "space_group": "P-3m1", "share_of_atoms": 0.25, "formation_energy_eV_per_atom": -0.275, "structure_is_from": "OQMD"}, {"formula": "Fe", "share_of_atoms": 0.083}], "energy_above_that_mixture_meV_per_atom": 65}, "notes_on_the_results": {"notes": ["The magnetic order is undecided, since the lowest states are too close to rank with confidence."]}, "run_times": {"relaxation_and_ground_state": ["The learned potential PET-OMat, first guess at the structure, which DFT may not use (12 atoms): 7 s on 4 vCPUs (AMD EPYC).", "r²SCAN single point, 2 runs (12 atoms): 22 s (168 k-points, light settings) and 30 s (48 k-points, spin-polarised) on 4 vCPUs (Intel Xeon).", "r²SCAN single point, 28 runs (spin-polarised): from 9 s (12 atoms, 240 k-points, light settings) to 2.4 min (48 atoms, 60 k-points, light settings) on 16 vCPUs, summing to 16 min.", "r²SCAN relaxation, 5 runs (spin-polarised): from 31 s (12 atoms, 480 k-points, 5 steps) to 1.7 min (24 atoms, 120 k-points, 8 steps) on 16 vCPUs, summing to 5.3 min.", "r²SCAN single point with band energies (24 atoms, 240 k-points, bands at 164 k-points, spin-polarised): 3.5 min on 16 vCPUs (Intel Xeon).", "Together these used 6.7 vCPU-hours."]}}